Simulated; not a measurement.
{"formula": "Tb7RhI12", "space_group": "R-3", "property": "point defect", "of": {"defect": "I vacancy", "site": ["I", "18f", 0.016, 0.5876, 0.16]}, "method": {"name": "r²SCAN+rVV10 supercell at one k-point, searched from several starting structures in PBEsol, corrected for its size, and set against HSE06's band edges", "program": "VASP 6.6.1, with our DFT code for the band edges and the permittivity, and pydefect 0.10.1 for the correction", "known_error": "Seven anion vacancies' levels were 0.6 eV from measured ones on average; formation energies were 0.5 eV off for Schottky and Frenkel pairs, nearly all in halides, and a like calculation of neutral oxygen vacancies was 0.8 eV off."}, "notes": ["Charges from +3 to −1 were calculated, in a supercell of 60 atoms whose images lie 10.7 Å apart. There, at one mean-value k-point, away from Γ, VASP relaxed eleven defect structures with PBEsol, and then, with r²SCAN+rVV10, the best at each charge that the defect held. A relaxation stops, often at its first step in the second functional, once it is predicted to gain under 4 meV more in the first or 8 meV in the second, and that gain is counted. One that runs out of steps may have up to 50 meV left. The size correction (after Kumagai and Oba) uses a static permittivity of 10.1 to 18.6 by axis, from our DFT code's perturbation theory with r²SCAN. That functional gives this crystal a direct gap of only 0.19 eV, so the permittivity is a rough one, from a coarse k-mesh that avoids the points of high symmetry. Of two sites it is on the one that is lowest at a charge of +1, by 0.16 eV in PBEsol. Its other charges were started only there, and on another site its levels may differ.", "I₂ is taken as no richer than at 1000 K and 1 bar, and all else is at 0 K.", "The remaining notes are on the crystal's structure and ground state.", "Tb is calculated as trivalent, with its 4f electrons held in the core, so their moment and levels are left out. Its PAW file is pslibrary's, regenerated with an added f projector that was set by agreement with VASP.", "The ground state's values with spin–orbit coupling are our DFT code's without it, plus the changes that VASP finds in r²SCAN, since our DFT code can't add it with our PAW files that hold 4f electrons in the core."], "caution": "Some of these results are doubtful; see the notes after them.", "values": {"host_band_gap_eV": 0.45, "stable_charges": [1, 0], "further_charges_may_be_stable": true, "transition_levels": [{"charges": "+1/0", "above_valence_band_eV": null, "below_conduction_band_eV": null}], "formation_energy_with_fermi_level_at_valence_band_top_eV": {"+1": 1.14, "0": null}, "formation_energy_with_fermi_level_in_mid_gap_eV": 1.36, "growth_for_these_energies": {"favours_the_defect": "most", "chemical_potentials_from_elements_at_0_K_eV": {"I": -2.25}, "in_equilibrium_with": ["elemental Tb", "solid Tb₃RhI₃ from Alexandria"]}, "opposite_growth": {"chemical_potentials_from_elements_at_0_K_eV": {"I": -1.97}, "in_equilibrium_with": ["solid Tb₆RhI₁₀ (structure by analogy)", "solid TbI₃ (structure by analogy)"], "adds_to_formation_energy_eV": 0.28}}, "structure": {"cell": {"a": 15.436, "c": 10.733}, "sites": [["Tb", "3a", 0, 0, 0], ["Tb", "18f", 0.0442, 0.16, 0.3591], ["Rh", "3b", 0, 0, 0.5], ["I", "18f", 0.016, 0.5876, 0.16], ["I", "18f", 0.0507, 0.1817, 0.8401]], "relaxed_in": "r²SCAN+rVV10", "starting_structure": "a calculated one from the Materials Project"}, "ground_state": {"method": "r²SCAN+rVV10", "program": "our DFT code", "energy_above_hull_meV_per_atom": 0, "magnetic_order_without_4f_moments": "none"}, "notes_on_the_results": {"notes": ["Aligned by the mean electrostatic potential, HSE06's valence-band top lies 0.13 eV below r²SCAN+rVV10's, and its conduction-band bottom 0.18 eV above r²SCAN+rVV10's, whose gap is 0.14 eV with the supercell's settings. These values leave out spin–orbit coupling, which hardly changes the ground state's gap. The 4f electrons of Tb are held in the core, so any band edge, level or trapping that they would bring is left out. Unless it is said below, a deep level stays put while those edges move, so its depth changes by that edge's shift.", "The level (+1/0) isn't settled: at a charge of 0, not every starting structure settled in the search for a distortion that traps its electron. It isn't known whether the defect can turn negative.", "At a charge of +1, its 3 nearest Tb (at first 3.11 to 3.29 Å away) move about 0.1 Å outwards.", "These further numbers aren't settled. With a calculated band mass of 2.3 free-electron masses, a hydrogen-like model would bind the electron at a charge of 0 by roughly 0.2 eV, though it doesn't hold for so tight an orbit.", "These numbers aren't settled, and are only for information. With the Fermi level at the valence-band top, the formation energy came out at 1.39 eV or less at a charge of 0. A bound isn't a run's energy, but that of the next charge with a weakly bound carrier added.", "The remaining notes are on the crystal's structure and ground state.", "The ground state's band edges weren't searched for again with spin–orbit coupling, so its gap with that may be too wide.", "In r²SCAN+rVV10, a gap as narrow as this crystal's is often half the real one, or less."]}, "run_times": {"this_property": ["Our DFT code, r²SCAN single point (20 atoms, 3×3×3 k-mesh): 43 s on 4 vCPUs (Intel Xeon).", "Our DFT code, r²SCAN single point (20 atoms, 4×4×4 k-mesh): 16 s on 16 vCPUs (Intel Xeon).", "Our DFT code, r²SCAN single point with band energies, 3 runs (20 atoms, 28 k-points): from 14 s (bands at 15 k-points) to 22 s (bands at 46 k-points) on 16 vCPUs (AMD EPYC), summing to 55 s.", "Our DFT code, r²SCAN single point with band energies (20 atoms, 3×3×3 k-mesh, bands at 4 k-points): 22 s on 4 vCPUs (Intel Xeon).", "Our DFT code, HSE06 single point with band energies, 2 runs (20 atoms, 3×3×3 k-mesh): 8.9 min (bands at 4 k-points) and 14 min (bands at 9 k-points) on 32 vCPUs (Intel Xeon).", "Our DFT code, HSE06 single point (20 atoms, 3×3×3 k-mesh): 2.7 min on 32 vCPUs (Intel Xeon).", "Our DFT code, r²SCAN DFPT permittivity and Born charges with their ground state (20 atoms, 3×3×3 k-mesh): 8.7 min on 16 vCPUs (AMD EPYC).", "Our DFT code, r²SCAN DFPT Γ-point phonons with their ground state (20 atoms, 3×3×3 k-mesh): 59 min on 16 vCPUs (Intel Xeon).", "pydefect, finite-size charge corrections, 10 runs: 2 to 3 s each on 4 vCPUs, summing to 23 s.", "Its runs, timed or not, include those on the perfect crystal, and any on an element, but not those behind its hull of competing phases."]}}